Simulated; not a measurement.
{"formula": "Hf2Fe3Pt", "space_group": "P6_3/mmc", "property": "electric field gradients and quadrupole couplings", "method": {"name": "r²SCAN", "program": "dft", "known_error": "These runs use the DFT code's usual PAW data, as the ground state did."}, "notes": ["The gradients are for atoms at rest. Vzz is the tensor's principal value of largest size. A coupling is the size of eQVzz/h, for the isotope's tabulated quadrupole moment Q (Stone, IAEA, INDC(NDS)-0833, 2021).", "Spin–orbit coupling is left out, which can move the gradients at and beside Hf and Pt. In our tests it moved some heavy elements' by next to nothing, and Bi's in Bi₂Se₃ by over half.", "We haven't compared a gradient at Pt with measurement, so the known error doesn't cover it.", "The gradients are those of the magnetic state, whose order, uneven filling of the orbitals or slight distortion can give a site a gradient or an asymmetry that the structure's symmetry forbids. Where it makes a site's atoms differ, the largest is given. An NQR line leaves out the hyperfine field of that order, which would split it.", "The remaining notes are on the crystal's structure and ground state.", "r²SCAN puts the magnetic metals Cr, Fe and Co too low in energy beside many of their compounds, so one that has been made can seem unstable, most of all where that element is among its competing phases.", "r²SCAN can give a metal moments that are too large, or that the real one lacks, and can choose the wrong order."], "caution": "Some of these results are doubtful; see the notes after them.", "structure": {"cell": {"a": 5.012, "c": 8.379}, "sites": [["Hf", "4f", "1/3", "2/3", 0.0646], ["Fe", "6h", 0.8255, 0.651, 0.25], ["Pt", "2a", 0, 0, 0]], "relaxed_in": "r²SCAN", "starting_structure": "a calculated one from the Alexandria database"}, "values": {"sites": {"Hf": {"Vzz_1e21_V_per_m2": 3.54, "asymmetry": 0.0, "isotope": "177Hf", "quadrupole_coupling_size_MHz": 288, "highest_NQR_line_MHz": 61.8}, "Fe": {"Vzz_1e21_V_per_m2": -3.32, "asymmetry": 0.57}, "Pt": {"Vzz_1e21_V_per_m2": 3.81, "asymmetry": 0.0, "Vzz_axis": "along c"}}}, "ground_state": {"method": "r²SCAN", "program": "dft", "energy_above_hull_meV_per_atom": 84, "magnetic_order": "antiferromagnetic"}, "notes_on_the_results": {"notes": ["By Löwdin's projections in the DFT code, Pt's d orbitals hold 8.88 electrons, and dxy + dx²−y² − (dxz + dyz)/2 − dz² is −0.01, with z along the axis of Vzz. These counts move charge from anions to cations, so they compare only between sites with like neighbours, and to about 0.03 electron. A positive imbalance makes Vzz more positive, but uneven p orbitals, which aren't counted, often outweigh it.", "The gradient at Pt is what is left of large parts that cancel.", "At Hf and Fe, a coarser mesh of k-points may change the gradient by up to a quarter, or by 0.04 × 10²¹ V/m² where it is small."]}, "run_times": {"this_property": ["r²SCAN single point with electric field gradients (12 atoms, 1,352 k-points, spin-polarised): 64 s on 16 vCPUs (Intel Xeon).", "r²SCAN single point with electric field gradients on a coarser k-mesh as a check (12 atoms, 600 k-points, spin-polarised): 4.3 min on 4 vCPUs (Intel Xeon).", "r²SCAN single point (12 atoms, 600 k-points, spin-polarised): 94 s on 16 vCPUs (Intel Xeon).", "Together these used 60 vCPU-minutes."]}}